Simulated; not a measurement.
{"formula": "K6InBi3", "space_group": "P-1", "property": "orbital make-up of the electronic states", "method": {"name": "r²SCAN+rVV10, with Löwdin's projections of the states", "program": "our DFT code", "known_error": "In our tests on 61 crystals, our DFT code and VASP agreed within 0.05 eV on a centre and 1 point on a share nine times in ten, but another choice of orbitals often changes a share by 10 to 60% of itself, and typically moves a centre by 0.1 eV, or by 0.3 for an early metal's d and 0.7 for a metal's p."}, "notes": ["Our DFT code projects the states on free atoms' orbitals, made orthogonal by Löwdin's method, and our own script averages over energy, so counts and shares are approximate.", "A shell's centre is the mean energy of the middle 80% of its filled states, over all its element's atoms, and its marks are the means around their 10% and 90% points. Its count includes its share of the bonds, so a formally empty shell has one too.", "Energies are from the valence-band top, and states are counted down to −17 eV. A shell may have gaps between its marks, so its centre is a mean and needn't be a level. Weight in a distant band can pull a mark far out, and the centre too.", "The shares of the highest filled and the lowest empty state are means over any states that are degenerate with them. Those within 0.3 eV can differ, since a flatter band nearby can outweigh that state.", "These states are calculated without spin–orbit coupling, which would split Bi 6p and In 5p, and could mix or swap the make-up of the band edges.", "The remaining notes are on the crystal's structure and ground state.", "The ground state's two gaps alone don't show whether spin–orbit coupling has inverted the bands.", "Without spin–orbit coupling, the gap in r²SCAN+rVV10 of a compound of Pb, Bi or Po can be far wider than the real one, as it is in PbTe and Bi₂Te₃.", "With spin–orbit coupling a gap in r²SCAN+rVV10 is usually too narrow, unless the bands are inverted, so it needn't be nearer the real one than the gap without."], "caution": "Some of these results are doubtful; see the notes after them.", "values": {"filled_shells": {"K 3p": {"electrons_per_atom": 6.0, "centre_eV": -14.72, "lower_mark_eV": -14.9, "upper_mark_eV": -14.5}, "In 5s": {"electrons_per_atom": 1.3, "centre_eV": -4.78, "lower_mark_eV": -8.9, "upper_mark_eV": -4.4}, "In 5p": {"electrons_per_atom": 1.9, "centre_eV": null, "lower_mark_eV": null, "upper_mark_eV": -0.7}, "Bi 6s": {"electrons_per_atom": 1.8, "centre_eV": -9.54, "lower_mark_eV": -9.8, "upper_mark_eV": -8.3}, "Bi 6p": {"electrons_per_atom": 4.4, "centre_eV": -0.69, "lower_mark_eV": -2.3, "upper_mark_eV": -0.1}}, "shares_within_0.3_eV_of_the_valence_band_top_percent": {"Bi 6p": 92, "In 5p": 1, "the rest": 7}, "shares_within_0.3_eV_of_the_conduction_band_bottom_percent": {"Bi 6p": 23, "Bi 6s": 16, "In 5s": 4, "In 5p": 3, "the rest": 54}, "shares_of_the_highest_filled_state_percent": {"Bi 6p": 95, "the rest": 5}, "shares_of_the_lowest_empty_state_percent": {"Bi 6s": 19, "Bi 6p": 14, "In 5s": 3, "In 5p": 1, "the rest": 64}}, "structure": {"cell": {"a": 9.64, "b": 9.628, "c": 10.802, "alpha": 82.47, "beta": 71.82, "gamma": 62.1}, "sites": [["K", "2i", 0.0463, 0.2019, 0.3807], ["K", "2i", 0.1537, 0.4637, 0.1104], ["K", "2i", 0.1735, 0.8131, 0.8969], ["K", "2i", 0.3457, 0.4929, 0.3793], ["K", "2i", 0.366, 0.8705, 0.4992], ["K", "2i", 0.4252, 0.8399, 0.1076], ["In", "2i", 0.2463, 0.1726, 0.7464], ["Bi", "2i", 0.0428, 0.8404, 0.2667], ["Bi", "2i", 0.2738, 0.4607, 0.7402], ["Bi", "2i", 0.4692, 0.1254, 0.2436]], "relaxed_in": "r²SCAN+rVV10", "starting_structure": "a guess, made by putting other elements into another crystal's structure, and relaxing or resizing it with learned potentials"}, "ground_state": {"method": "r²SCAN+rVV10", "program": "our DFT code", "energy_above_hull_meV_per_atom": 0, "magnetic_order": "none"}, "notes_on_the_results": {"notes": ["Part of In 5p lies far down, among the s bands, which pull its lower mark down to −9.5 eV, and can pull its centre too, which comes out at −2.51 eV, so neither is given as a value.", "The highest energy at which K 3p holds most of the states is −14.37 eV, and the next band begins 4.50 eV above that.", "The rest of the states lies in shells that aren't named, such as most elements' outer s, or in no orbital, as between the atoms. At the conduction-band bottom it is so large that the named shells are a poor description. Most metals' empty p shells aren't projected on, so their neighbours' counts and shares take in part of that weight."]}, "run_times": {"this_property": ["Our DFT code, r²SCAN+rVV10 single point with density of states (20 atoms, 48 k-points, 294-point k-mesh for the density of states): 5.1 min on 16 vCPUs (Intel Xeon)."]}}